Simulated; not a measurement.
{"series": "The resistivity of In in place of an atom in conductors for wiring", "what_changes": "the conductor, and the site in a compound", "about": "These values are gathered from the members' own records, and the series may have further members that aren't given here. A pair of members is compared in the methods that have both. The methods disagree on it if two put it in opposite orders, each by more than any stated margin, and it's otherwise too close to tell if one is within that margin. Signs are counted likewise. A percentage is null where the mean size is within the margin. Agreement between methods doesn't show that they're right.", "quantities": [{"quantity": "the added resistivity in the dilute limit, in µΩ·cm per at.%, as a mean over directions", "methods_and_checks": ["The cold residual resistivity of a lone relaxed defect, by plane-wave PAW DFT, with no spin–orbit coupling. This method passed its lab check on elemental metals. The main method differed from the measured residual resistivities of 67 solutes and vacancies, in 12 elemental metals, by 30% on average, where our limit for passing is 35%. The 6 vacancies were off by a factor of 1.6 on average (5 too high), and the 12 solutes in cobalt by a factor of 1.6 on average (11 too low). The worst was a magnetic solute, too low by a factor of 4.9 in r²SCAN, but within a quarter in three other functionals. The main method differed from 6 less certain values, among them Ru's only two, by a factor of 2.3 on average. We found no measurement for Rh, Ir or a compound."], "members": [{"member": "Cu: In on the Cu site", "r²SCAN": 0.842, "PBEsol": 0.799, "RPBE": 0.837, "LAK": 0.925}, {"member": "Al3Sc: In on the Al site", "r²SCAN": 0.685, "PBEsol": 0.688, "RPBE": 0.644, "LAK": 0.662}, {"member": "Al3Sc: In on the Sc site", "note": "In r²SCAN it lies 0.5 eV above two separate defects, In on the Al site and Al on the Sc site, so it's probably only metastable against parting into those.", "r²SCAN": 16.3, "PBEsol": 15.6, "RPBE": 14.0, "LAK": 16.0}, {"member": "CoSi2: In on the Co site", "note": "In r²SCAN it's only metastable, since the same atoms are 0.31 eV lower as a pair: In on one of Si's sites, near Si on the Co site.", "r²SCAN": 4.94, "PBEsol": 4.55, "RPBE": 4.89, "LAK": 5.64}, {"member": "CoSi2: In on the Si site", "r²SCAN": 3.43, "PBEsol": 3.17, "RPBE": 3.25, "LAK": 3.68}, {"member": "CuAl2: In on the Al site", "r²SCAN": 0.581, "PBEsol": 0.518, "RPBE": 0.488, "LAK": 0.563}, {"member": "CuAl2: In on the Cu site", "note": "In r²SCAN it lies 0.6 eV above two separate defects, In on the Al site and Al on the Cu site, so it's probably only metastable against parting into those.", "r²SCAN": 1.31, "PBEsol": 1.12, "RPBE": 1.09, "LAK": 1.38}, {"member": "Ir: In on the Ir site", "r²SCAN": 4.08, "PBEsol": 4.06, "RPBE": 4.08, "LAK": 4.18}, {"member": "Mo: In on the Mo site", "note": "Its r²SCAN energy of formation is about 0.3 eV lower than in the small cell, and so may not have converged.", "r²SCAN": 6.37, "PBEsol": 5.94, "RPBE": 6.19, "LAK": 7.09}, {"member": "NiAl: In on the Al site", "r²SCAN": 0.404, "PBEsol": 0.406, "RPBE": 0.379, "LAK": 0.39}, {"member": "NiAl: In on the Ni site", "note": "The small cell's value is 28% lower, so the large one's may not have converged.", "r²SCAN": 2.09, "PBEsol": 1.96, "RPBE": 1.96, "LAK": 2.33}, {"member": "NiSi: In on the Ni site", "note": "The small cell's value is 19% higher, so the large one's may not have converged.", "r²SCAN": 9.19, "PBEsol": 8.47, "RPBE": 8.75, "LAK": 10.3}, {"member": "NiSi: In on the Si site", "r²SCAN": 3.4, "PBEsol": 3.28, "RPBE": 3.36, "LAK": 3.6}, {"member": "Rh: In on the Rh site", "r²SCAN": 3.16, "PBEsol": 3.22, "RPBE": 3.22, "LAK": 3.14}, {"member": "Ru: In on the Ru site", "r²SCAN": 7.31, "PBEsol": 7.37, "RPBE": 7.41, "LAK": 7.39}, {"member": "RuAl: In on the Al site", "r²SCAN": 0.722, "PBEsol": 0.74, "RPBE": 0.665, "LAK": 0.672}, {"member": "RuAl: In on the Ru site", "r²SCAN": 6.0, "PBEsol": 6.01, "RPBE": 6.17, "LAK": 6.13}, {"member": "Ta: In on the Ta site", "r²SCAN": 6.29, "PBEsol": 5.83, "RPBE": 6.28, "LAK": 7.43}, {"member": "TiSi2: In on the Si site", "r²SCAN": 5.94, "PBEsol": 5.79, "RPBE": 5.98, "LAK": 6.05}, {"member": "TiSi2: In on the Ti site", "r²SCAN": 38.1, "PBEsol": 39.2, "RPBE": 38.0, "LAK": 36.9}, {"member": "Al: In on the Al site", "r²SCAN": 0.303, "PBEsol": 0.271, "RPBE": 0.25, "LAK": 0.267}, {"member": "Co: In on the Co site"}, {"member": "Nb: In on the Nb site", "r²SCAN": 5.18, "PBEsol": 4.99, "RPBE": 5.17, "LAK": 5.63}, {"member": "W: In on the W site", "note": "Spin–orbit coupling, which these values lack, raises the small cell's by 42%.", "r²SCAN": 9.69, "PBEsol": 8.03, "RPBE": 8.92, "LAK": 14.3}, {"member": "Ag: In on the Ag site", "r²SCAN": 1.79, "PBEsol": 1.52, "RPBE": 1.82, "LAK": 2.38}, {"member": "Au: In on the Au site", "r²SCAN": 1.12, "PBEsol": 1.11, "RPBE": 1.15, "LAK": 1.19}, {"member": "Ni: In on the Ni site"}, {"member": "Pd: In on the Pd site"}, {"member": "Pt: In on the Pt site"}, {"member": "V: In on the V site"}]}]}